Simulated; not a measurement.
{"formula": "Zr3ZnC", "space_group": "Cmcm", "property": "optical response and colour of a metal", "method": {"name": "r²SCAN", "program": "dft", "known_error": "In our tests on 21 metals, its reflectance near 633 nm missed the measured one by 4 percentage points in the median, but by 19 to 28 in copper, TiN and AuAl₂, and in an earlier test by 38 in VN."}, "notes": ["The spectrum is that of independent particles, without local fields or spin–orbit coupling. The free electrons' damping isn't calculated, but taken as 0.1 eV. The transitions between bands are smeared by 0.1 eV, and their lifetimes, which would smooth peaks and dips, are left out.", "A reflectance is a flat surface's at normal incidence, and the colour is that of its mirror reflection in daylight. They and ε are means over polarisations. The film is free-standing and has that mean ε, and the sunlight is AM1.5G. The sphere is far smaller than the wavelength, and a value for a range is a mean over photon energy. The dip is the lowest clear local minimum from 390 to 750 nm, and its place is only rough.", "The lowest plasmon is taken as the first energy at which ε₁ rises through zero with an ε₂ under 2, or under 5 if that zero is sharp. The strongest peak of energy loss can lie far higher. Over 8 eV ε₁ often grazes zero, so the plasmon can be many eV wide, and another zero could have counted. Its energy hasn't been tested against measurement."], "structure": {"cell": {"a": 3.385, "b": 11.599, "c": 9.041}, "sites": [["Zr", "4c", 0, 0.0505, 0.25], ["Zr", "8f", 0, 0.3725, 0.0496], ["Zn", "4c", 0, 0.7465, 0.25], ["C", "4a", 0, 0, 0]], "relaxed_in": "r²SCAN", "starting_structure": "a calculated one, made by putting other elements into a structure from the Materials Project or the Crystallography Open Database and relaxing it with the learned potential PET-OMat"}, "values": {"unscreened_plasma_energy_of_free_electrons_eV": 3.14, "least_unscreened_plasma_energy_over_polarisations_eV": 2.28, "polarisation_of_plasmon_and_onset": "along a", "lowest_plasmon_eV": 17.06, "interband_onset_eV": null, "reflectance_percent": {"450 nm": 36, "550 nm": 44, "633 nm": 50, "650 nm": 52}, "permittivity_at_633_nm": {"ε1": -1.5, "ε2": 14}, "dip_in_reflectance": {"wavelength_nm": 460, "reflectance_percent": 36}, "interband_ε2": {"0.5 eV": 41, "0.75 eV": 31, "1 eV": 29, "1.25 eV": 26, "1.5 eV": 24, "2 eV": 14, "3 eV": 11, "5 eV": 8.5}, "plasmonic_quality_−ε1/ε2_at_633_nm": 0.1, "colour_CIELAB": {"L*": 72, "a*": 4, "b*": 9, "C*": 10}, "sunlight_absorbed_by_an_opaque_piece_percent": 48, "daylight_through_a_10_nm_film_percent": 37, "width_of_hyperbolic_range_eV": 0.0, "absorption_of_a_small_sphere_in_water_um2_per_um3": {"400 to 700 nm": 18, "700 to 1350 nm": 5.8}, "mean_interband_ε2_from_800_to_2500_nm": 29}, "ground_state": {"method": "r²SCAN", "program": "dft", "energy_above_hull_meV_per_atom": 0, "magnetic_order": "none"}, "notes_on_the_results": {"notes": ["The free electrons' plasma energy is 3.14 eV (4.4 along a, 2.3 along b and 2.3 along c). The plasmon is given for light polarised along a, where the crystal conducts best. That polarisation's ε₁ first rises through zero at 2.15 eV, but with an ε₂ of 10 that is too damped to count as a plasmon. The lowest zero that is sharp, or has little loss, is the plasmon at 17.06 eV.", "Up to 8 eV, the mean ε₂ of the transitions between bands has a local peak of 12 at 3.5 eV. For light polarised along a, the ε₂ of the transitions between bands is already over 1 at 0.3 eV, the lowest energy that is looked at, so no onset is given. A clear window, in which it stays under 1 just above the plasmon, is looked for only where the plasmon lies under 5 eV.", "At 633 nm, depending on the polarisation, it reflects 49% along a, 51% along b and 51% along c, a contrast of 3 points by the unrounded values.", "The absorption of a small sphere of it in water has no strong, clear peak between 0.5 and 5 eV, but rises to 50 μm² per μm³ by 5 eV. The sphere's plasmon needs ε₁ near −3.5 and a small ε₂.", "From 5.15 eV to 6.36 eV, ε₁ is negative for one polarisation and positive for another, and that is the widest of several such stretches. But to count as hyperbolic it has to be larger in size than ε₂ in both, and no such range is 0.05 eV wide. Within that stretch it comes nearest at 5.80 eV, where ε is −1.7 + 7.1i along a, 0.57 + 8.0i along b and 2.0 + 7.3i along c."]}, "run_times": {"this_property": ["r²SCAN single point with independent-particle optics (10 atoms, 432 k-points, 83 empty bands): 22 min on 4 vCPUs (AMD EPYC)."]}}